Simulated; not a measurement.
{"formula": "ZrPt2Cu2", "space_group": "C2/m", "property": "plasma frequency and Fermi velocity", "method": {"name": "r²SCAN", "program": "The DFT code and BoltzTraP2 26.3.1", "known_error": "In our tests on 28 metals, its plasma frequencies missed the measured ones by 13% in the median and were mostly too high, most of all in the magnets Fe and FeSn, at 1.7 and 2.6 times the measured."}, "notes": ["BoltzTraP2 interpolated the bands from 779 irreducible k-points. The sums over the Fermi surface are at 300 K, without spin–orbit coupling. The plasma frequency is Drude's, unscreened. All electrons are taken to have one mean free path λ, which isn't calculated. Correlations that make electrons heavier are left out."], "values": {"plasma_frequency_eV": 4.83, "rms_fermi_velocity_1e5_m_per_s": 5.37, "resistivity_times_mean_free_path_1e-16_ohm_m2": 12.0, "lowest_plasma_frequency_eV": 3.98, "highest_plasma_frequency_eV": 5.22, "resistivity_times_mean_free_path_along_best_axis_1e-16_ohm_m2": 10.4, "resistivity_times_mean_free_path_along_worst_axis_1e-16_ohm_m2": 16.7}, "structure": {"cell": {"a": 8.638, "b": 3.953, "c": 6.071, "beta": 133.77}, "sites": [["Zr", "2a", 0, 0, 0], ["Pt", "4i", 0.2057, 0, 0.6214], ["Cu", "4i", 0.4087, 0, 0.2222]], "relaxed_in": "r²SCAN", "starting_structure": "a calculated one from the Alexandria database"}, "ground_state": {"method": "r²SCAN", "program": "dft", "energy_above_hull_meV_per_atom": 102, "magnetic_order": "none"}, "notes_on_the_results": {"notes": ["The plasma frequency is 5.22 eV at 9° from a, 5.18 along b and 3.98 at 9° from the normal to the ab plane, with a root mean square of 4.83. On their own k-mesh, these sums have 0.46 states per eV and atom at the Fermi level.", "The resistivity times λ is 10.4 × 10⁻¹⁶ Ω m² along b, 10.6 at 10° from a and 16.7 at 10° from the normal to the ab plane, with a harmonic mean of 12.0."]}, "run_times": {"this_property": ["r²SCAN single point with band energies, 2 runs (5 atoms, 640 k-points): 17 s (bands at 296 k-points) and 26 s (bands at 320 k-points) on 4 vCPUs.", "r²SCAN single point with band energies (5 atoms, 640 k-points, bands at 779 k-points): 7 s on 16 vCPUs (AMD EPYC).", "BoltzTraP2, band interpolation and Boltzmann transport, 2 runs (5 atoms, 4 bands): 7 s (296 irreducible k-points) and 10 s (779 irreducible k-points) on 4 vCPUs (AMD EPYC).", "Together these used 5.9 vCPU-minutes."]}}